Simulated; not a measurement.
{"formula": "InGaAl2Br8", "space_group": "P-3m1", "property": "refractive index and optical absorption", "method": {"name": "r²SCAN+rVV10 by independent particles, moved to HSE06's gap, without excitons, local fields, phonons or spin–orbit coupling", "program": "dft", "known_error": "In our tests on 54 crystals with direct gaps over 1.2 eV, it missed the refractive index measured below the gap by 3% on average, while Abbe numbers were about a quarter too high, and absorption near the edge was often only half the measured."}, "notes": ["The onsets share the error of HSE06's gap. In our tests on 31 oxides and halides of Zn, Cd, Ga, In, Ge, Sn or Sb, HSE06's gap was nearly always narrower than the measured one, by 0.55 eV on average.", "The remaining notes are on the crystal's structure and ground state.", "The gap of a halide in r²SCAN+rVV10 is typically 25 to 35% too narrow, by our tests."], "structure": {"cell": {"a": 7.52, "c": 9.47}, "sites": [["In", "1a", 0, 0, 0], ["Ga", "1b", 0, 0, 0.5], ["Al", "2d", "1/3", "2/3", 0.1821], ["Br", "2d", "1/3", "2/3", 0.942], ["Br", "6i", 0.1673, 0.8327, 0.271]], "relaxed_in": "r²SCAN+rVV10", "starting_structure": "a calculated one from the Alexandria database"}, "values": {"refractive_index_at_long_wavelengths": 1.82, "electronic_permittivity": 3.32, "refractive_index_at_589_nm": 1.88, "refractive_index_at_589_nm_by_polarisation": {"across c": 1.86, "along c": 1.94}, "birefringence_at_long_wavelengths": 0.073, "birefringence_at_589_nm": 0.084, "abbe_number": 19, "onset_of_direct_absorption_at_1_per_μm_eV": 3.94, "onset_above_band_gap_eV": 0.33, "onset_of_direct_absorption_at_10_per_μm_eV": 4.78, "direct_absorption_at_589_nm_per_μm": 0, "efficiency_of_an_ideal_solar_cell_0.5_μm_thick_by_direct_absorption_percent": 0.1}, "ground_state": {"method": "r²SCAN+rVV10", "program": "dft", "energy_above_hull_meV_per_atom": 75, "magnetic_order": "none"}, "notes_on_the_results": {"notes": ["Every transition is moved up by 0.42 eV, which makes the least direct gap 3.90 eV, as in HSE06. The band gap in HSE06 is 3.61 eV, and without phonons nothing is absorbed between the two.", "The transition across r²SCAN+rVV10's least direct gap, at Γ, is allowed: its Kane energy 2|p|²/m is 1.06 eV, as a mean over polarisations (0.00 across c and 3.2 along c).", "Some polarisation reaches 1 per μm at 3.90 eV, and at 4.31 eV all of them do, a spread of 0.40 eV. By axis, it is first reached at 4.31 eV across c and 3.90 eV along c.", "Up to 11 eV, the mean ε₂, smoothed by 0.1 eV, has peaks of 5.2 at 5.3 eV and 3.4 at 9.5 eV."]}, "run_times": {"this_property": ["HSE06 single point with band energies (12 atoms, 18 k-points, bands at 2 k-points): 17 s on 16 vCPUs (Intel Xeon).", "r²SCAN+rVV10 single point with independent-particle optics (12 atoms, 36 k-points, 122 bands, k·p interpolation between the k-points): 50 s on 4 vCPUs (Intel Xeon).", "r²SCAN+rVV10 single point with independent-particle optics (12 atoms, 36 k-points, 1 k-point for the optics, 31 empty bands): 27 s on 4 vCPUs (Intel Xeon).", "Together these used 9.7 vCPU-minutes."]}}